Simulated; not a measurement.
{"formula": "Ba2FeO4", "space_group": "P2_1/c", "property": "magnetic ground state among collinear orders", "method": {"name": "r²SCAN+U (U = 2.5 eV on Fe)", "program": "dft", "known_error": "On oxides and halides with a U in our tests, it told rightly whether a magnet has a net moment or is an antiferromagnet in 158 of 184, missed measured ordered moments by 0.3 μB on average, and gave an order to 10 of 11 that really have none. Its competing phases and elements may have used one too. Put on one zero, their energies agreed within 0.13 meV per atom in nine of ten, but about one magnetic run in fifty ended in another state."}, "notes": ["The moments are spins alone, and a site's is that within a sphere whose radius is about 0.4 of its atom's shortest bond.", "A label such as O1 counts that element's sites, in the structure's order.", "A real form can lie above another if it is made at high pressure or temperature. DFT can also misrank two forms, as r²SCAN puts rutile above anatase, and hcp Co above bcc.", "In our tests on oxides, the gap in r²SCAN with a U missed measured ones by 0.5 eV on average, and was about as often too wide as too narrow."], "caution": "Some of these results are doubtful; see the notes after them.", "values": {"magnetic_order": "antiferromagnetic", "kind_of_order_is_decided_in_this_method": true, "net_moment_μB_per_formula_unit": 0.0, "site_moments_μB": {"Fe": [3.01, -3.01], "O1": [0.1, -0.1], "O2": [0.11, -0.11], "O3": [0.13, -0.13], "O4": [0.11, -0.11]}, "list_of_orders": [{"order": "the ground state's order (spins opposed in none of the Fe–Fe pairs at 4.75 Å, all at 5.02 Å and all at 5.10 Å)", "energy_meV_per_magnetic_atom": -4.5}, {"order": "spins opposed in all of the Fe–Fe pairs at 4.75 Å, none at 5.02 Å and half at 5.10 Å", "energy_meV_per_magnetic_atom": -4.4}, {"order": "spins opposed in all of the Fe–Fe pairs at 4.75 Å, none at 5.02 Å and all at 5.10 Å", "energy_meV_per_magnetic_atom": -3.8}, {"order": "spins opposed in none of the Fe–Fe pairs at 4.75 Å, all at 5.02 Å and none at 5.10 Å", "energy_meV_per_magnetic_atom": -3.0}, {"order": "parallel spins", "energy_meV_per_magnetic_atom": 0}]}, "structure": {"cell": {"a": 6.136, "b": 7.672, "c": 11.484, "beta": 118.31}, "sites": [["Ba", "4e", 0.0251, 0.0065, 0.3032], ["Ba", "4e", 0.3213, 0.6536, 0.5782], ["Fe", "4e", 0.3414, 0.2218, 0.5836], ["O", "4e", 0.1294, 0.1871, 0.1324], ["O", "4e", 0.2429, 0.1639, 0.929], ["O", "4e", 0.3114, 0.5056, 0.1016], ["O", "4e", 0.3326, 0.7433, 0.3387]], "relaxed_in": "r²SCAN+U (U = 2.5 eV on Fe)", "starting_structure": "a measured one from the Crystallography Open Database"}, "ground_state": {"method": "r²SCAN+U", "program": "dft", "energy_above_hull_meV_per_atom": 34}, "notes_on_the_results": {"notes": ["By their coarse meshes of k-points, the list's energies can be several meV off.", "The crystal lies 34 meV per atom above another structure of this formula, one from our own calculations in space group Cmce.", "Spins are parallel out to 4.75 Å, and opposed in all of the Fe–Fe pairs at 5.02 Å and in all at 5.10 Å. The spins form alternating (102) layers, 3.0 Å apart.", "This is the lowest state found from 14 collinear starts. The list's distances and energies, per Fe, are from rougher runs with fewer k-points, on the structure relaxed from parallel spins. With the full k-points, and relaxed only where that promised a gain, this state lies 4.5 meV per Fe below parallel spins. Relaxing this order promised next to no gain, so its structure is the one to which the parallel start relaxed. The list leaves out further states, from −2.9 up.", "The electrons with a U may settle in several states, and this is the lowest that a search found in this cell."]}}